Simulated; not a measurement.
{"formula": "TmBe13", "space_group": "Fm-3c", "property": "surface energy and work function", "of": {"face": "(1 0 0)", "termination": "half a plane of Tm, with 2 Be at 0.74 Å beneath it as cut"}, "method": {"name": "r²SCAN on a slab", "program": "our DFT code", "known_error": "In our r²SCAN tests, work functions were 0.2 eV too low on average and up to 0.7 (37 faces of 16 crystals), and five elements' mean surface energies within 21% of measurement; compounds' are untested."}, "notes": ["The surface stress is rough: in our test on one face of a metal, it went from 0.8 to 1.9 N/m with the mesh and the thickness.", "The cut leaves half of one plane on each side, and a face that ends in a whole plane can have very different values.", "The cut breaks 46.8 Tm–Be (2.98 Å) and 31.2 Be–Be (2.21 Å) bonds per nm², for the two new faces together.", "The slab is bare and stoichiometric. A learned potential (PET-OMat) chose its cut and starting positions, from which r²SCAN relaxed it. A reconstruction may have been missed, and no other thickness was tried.", "The remaining notes are on the crystal's structure and ground state.", "Tm is calculated as trivalent, with its 4f electrons held in the core, so their moment and levels are left out. Its PAW file is pslibrary's, regenerated with an added f projector that was set by agreement with VASP."], "values": {"surface_energy_J_per_m2": 2.36, "work_function_eV": 3.61, "tensile_surface_stress_averaged_over_directions_N_per_m": 1.1, "outer_atoms_move_out_from_slab_middle_A": {"Tm": -0.15}}, "structure": {"cell": {"a": 10.132}, "sites": [["Tm", "8a", 0.25, 0.25, 0.25], ["Be", "8b", 0, 0, 0], ["Be", "96i", 0, 0.1144, 0.1768]], "relaxed_in": "r²SCAN", "starting_structure": "a calculated one from the Materials Project", "slab": {"atoms": 84, "thickness_A": 15.2, "surface_cell": {"a": 7.16, "b": 7.16, "gamma": 90.0}}}, "ground_state": {"method": "r²SCAN", "program": "our DFT code", "energy_above_hull_meV_per_atom": 0, "magnetic_order_without_4f_moments": "none"}, "notes_on_the_results": {"notes": ["Another cut of this face gives 2.43 J/m², as the mean of its two sides."]}, "run_times": {"this_property": ["The learned potential PET-OMat, first guess at the structure, which DFT may not use (28 atoms): 18 s on 4 vCPUs (AMD EPYC).", "The learned potential PET-OMat, screening and relaxations of candidate slabs, 4 runs: from 75 s (at most 112 atoms, 1 face) to 5.0 min (at most 200 atoms, 5 faces) on 16 vCPUs (AMD EPYC), summing to 13 min.", "Our DFT code, r²SCAN relaxation in a fixed cell, 6 runs (cell with vacuum): from 24 s (84 atoms, 36 k-points, 4 steps) to 2.1 min (84 atoms, 24 k-points, 4 steps) on 16 vCPUs, summing to 6.9 min.", "Our DFT code, r²SCAN single point, 10 runs: from 28 s (28 atoms, 768 k-points) to 3.8 min (84 atoms, 48 k-points, cell with vacuum) on 16 vCPUs, summing to 15 min.", "Together these used 9.5 vCPU-hours.", "These runs were for 6 cuts of its faces together."]}}